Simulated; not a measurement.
{"formula": "CrMnFe2N", "space_group": "P4/mmm", "property": "magnetocrystalline anisotropy and orbital moments", "method": {"name": "r²SCAN with spin–orbit coupling, in the projected form, by second variation, summed by tetrahedra, without the spins' canting", "program": "dft", "known_error": "On 20 ferromagnetic metals in our tests, given their measured structures and orders, it had the measured easy direction for 16 and the anisotropy constant within a factor of two for 10, but another order can reverse its sign. r²SCAN has no unique form for spins that can tilt. On 60 random magnets with small cells, in the DFT code but with smearing, older PAW data and coarser k-meshes, the spin–orbit part in its multicollinear form, which we trust less, differed from the projected form's by a median of 21%, and had the other sign for 6."}, "notes": ["In the calculated order, spins are opposed in all of the Cr–Mn pairs at 2.70 Å and in none of the Fe–Fe pairs at 2.70 Å. The real crystal's pattern can be another.", "The anisotropy is for 0 K, and includes the dipolar energy. We haven't tested the orbital moments against measurements.", "The remaining notes are on the crystal's structure and ground state.", "r²SCAN can give a metal moments that are too large, or that the real one lacks, and can choose the wrong order.", "r²SCAN puts the magnetic metals Cr, Fe and Co too low in energy beside many of their compounds, so this crystal's energy above the hull may be too high."], "caution": "Some of these results are doubtful; see the notes after them.", "structure": {"cell": {"a": 3.821, "c": 3.939}, "sites": [["Cr", "1a", 0, 0, 0], ["Mn", "1c", 0.5, 0.5, 0], ["Fe", "2e", 0, 0.5, 0.5], ["N", "1b", 0, 0, 0.5]], "relaxed_in": "r²SCAN", "starting_structure": "a calculated one from the Alexandria database"}, "values": {"anisotropy_constant_MJ_per_m3": -0.0044, "anisotropy_energy_meV_per_magnetic_atom": -0.0004, "easy_plane_at_right_angles_to": "c", "direction_is_clear_of_the_k_point_error": false, "spin_magnetisation_T": 1.08, "orbital_moments_μB": {"spins along c": {"Cr": -0.016, "Mn": 0.008, "Fe": 0.049, "N": 0.004}, "spins along a": {"Cr": -0.013, "Mn": 0.013, "Fe": 0.059, "N": 0.001}}}, "ground_state": {"method": "r²SCAN", "program": "dft", "energy_above_hull_meV_per_atom": 206, "magnetic_order": "ferrimagnetic"}, "notes_on_the_results": {"notes": ["Spin–orbit coupling is added to the collinear state by second variation. In r²SCAN the spin moments within atomic spheres are Cr −2.49, Mn 3.66, Fe 2.24, N 0.12 μB. The magnetic atoms are taken to be those of Cr, Mn and Fe.", "The spins come out lying in the plane at right angles to c. Along c they cost 0.0004 meV per magnetic atom more, so K = −0.0044 MJ/m³, to within about 0.0400 from the k-points and how they are summed. K is too near its error, so which direction is easier isn't settled.", "In meV per magnetic atom, the energy along a less that along c is made of −0.0058 from spin–orbit coupling in second variation with smearing, −0.0072 from removing the smearing and +0.0126 from the dipolar fields between the atoms (without a sample's shape). Half the change in each element's spin–orbit energy is Cr −0.0397, Mn −0.0104, Fe +0.0441, N +0.0005. That splits what two elements cause together equally between them, and would add up to the first part if second order were exact. The shares leave out what removing the smearing adds, so they are at best a rough guide to which element causes the anisotropy.", "Orbital moments are means over a site's atoms, projected on orthogonalised (Löwdin) atomic orbitals, in second variation, and positive where parallel to the atom's spin.", "The anisotropy field 2|K|/M would be 0.0102 T, but no field, magnetic hardness or energy product is given as a value, since K's sign isn't settled.", "The elements' parts nearly cancel, so second variation may be far off a self-consistent result.", "The dipolar part is summed over the spin density of the run without spin–orbit coupling. It leaves out each atom's field on itself, taking an atom to be all the points that lie nearest to it. With touching spheres as the atoms, it would be +0.0086 meV per magnetic atom, in place of +0.0126.", "In its projected form, r²SCAN sees the spin density only along the direction that is being tested, so a tilt of the spins away from that direction has no exchange field. Symmetry lets the spins cant when they lie along some of these directions. The projected form leaves out the energy of that canting, which can exceed the whole anisotropy, and reverse its sign.", "The finest k-mesh has 5,488 points. The directions' energies are summed on it by tetrahedra, which have no smearing but converge more slowly with the k-mesh. The density, the spin and orbital moments and the elements' shares have a Gaussian smearing of 0.1 eV. The PAW data and the cutoff, of 561 eV, are the defaults of the DFT code."]}, "run_times": {"this_property": ["r²SCAN single point (5 atoms, 686 k-points, spin-polarised): 30 s on 4 vCPUs (Intel Xeon).", "NumPy and SciPy, dipolar sum over the spin density: 4 s on 4 vCPUs (Intel Xeon).", "r²SCAN single point with force-theorem magnetic anisotropy, continued from the converged state (5 atoms, 686 k-points, 5,488-point k-mesh for the non-self-consistent bands, spin-polarised): 3.1 min on 4 vCPUs (Intel Xeon).", "Together these used 15 vCPU-minutes."]}}